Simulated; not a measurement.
{"material": "amorphous SiO₂/largely crystalline HfO₂ with an oxide layer of Rb, at 10.9×10¹⁴ cations/cm²", "family": "thinner and thicker dipole layers between amorphous silica and largely crystalline hafnia", "design": {"dopant": "Rb", "codopant": null, "share": 50, "cations": 12}, "added_cations_1e14_per_cm2": {"Rb": 10.88}, "method": "Learned potentials made this structure. NEP89 quenched the two films, and PET-MAD relaxed them, and then, with every mass set to 25 u, melted the middle of the stack at 5000 K, held it at 3200 K for 4.5 ps, cooled it to 1400 K in 9 ps and then to 100 K, and relaxed it. r²SCAN at 500 eV (PAW, Γ point, dipole correction) then relaxed it for up to 12 steps, towards 0.12 eV/Å. Atoms tagged 0 stayed where the potentials put them, and those tagged 2 moved as one body. The undoped stacks' and crystalline oxides' values were calculated beforehand in the DFT code, with the same PAW files. A threshold shift is the vacuum step of a blank, which is the same stack with a layer of HfO₂, less this stack's. The blank's layer has as many cations as this one. What HSE06 adds to the blank is taken from a blank with eight. No cell was tested for whether bonds still join the silica to the hafnia.", "check_against_measurements": "At this dose the method failed its check. With La, Al and Y, mean shifts from the blank were 0.37 V off, where predicting no shift gives 0.29, though the three came out in the measured order. From the stack with no layer, which wasn't the check's zero, they were 0.20 V off. The measured values were interpolated or scaled from other doses, and the other elements and quantities are unchecked at this one. No measured shift was compared for Rb.", "limits": "There is no silicon channel, gate metal or fixed charge, and the layer was put at the interface by hand. The potentials have no explicit long-range electrostatics. PET-MAD's energies favour large dipoles more than r²SCAN's do, so it probably exaggerates differences between layers. The slab's free faces can set its gap. The melt's height is fixed by an assumed volume for each oxide, which the added thickness mostly repeats.", "note": "This is one small glass. Its step scatters from glass to glass by 0.6 to 1.2 V, depending on the layer, so only the mean of many is a prediction. A state's shares are as the DFT code divides it among the atoms, and another division would give other shares.", "zero_of_the_shifts": "The blank only adds HfO₂ to HfO₂, which should shift nothing, yet its vacuum step lies 0.41 ± 0.05 V from that of the stack with no layer, for an unknown cause. So the zero of these shifts is unsure by about that much, and those from the blank were mostly more negative than the measured ones.", "threshold_shift_of_all_cells_V": {"mean": -2.973, "standard_error": 0.124, "cells": 98, "mean_from_the_stack_with_no_layer": -2.576}, "left_out_of_the_mean_because": "the gap was under 0.2 eV", "r2SCAN": {"vacuum_step_hafnia_less_silica_eV": 3.928, "slab_gap_eV": 0.052, "highest_filled_state_shares": {"Si": 0.0, "O": 0.95, "Hf": 0.05, "Rb": 0.0}, "lowest_empty_state_shares": {"Si": 0.3, "O": 0.67, "Hf": 0.0, "Rb": 0.03}, "threshold_shift_V": -5.69, "largest_force_left_eV_per_angstrom": 0.603, "dopants": {"Rb": {"effective_coordination_number": 4.44, "oxygen_bond_angstrom": 2.818, "share_of_its_oxygens_on_Si": 0.47, "share_of_its_oxygens_on_Hf": 0.53}}, "Si_O_Si_bridges": 45, "oxygens_on_one_Si": 5, "O_O_bonds": 0}, "structure_from_the_learned_potentials": {"cell_angstrom": [10.5, 10.5, 31.0], "elements": "Si O O Si O O O O O O O O O O Si O O O O Si O Si O Si O O O Si O O Si O Si Si O O O O O Si O O Si Si Si Si Si O O O O O O Si Si O O O Si Si Si Si O O O O O O Si Si O O O O Hf O O Hf Hf O O Hf O O O O O Hf Hf O O Hf Hf O O Hf O O O O O Hf O O O Hf Hf Hf O O Hf O O O Hf O O O O O O O O Hf O Hf Hf Hf Hf O O O O O O O O Hf Hf Hf Hf O O O Rb Rb Rb Rb Rb O Rb O O O Rb Rb O Rb Rb O Rb Rb", "tags": "100111110011010010000000101011011001100100010100000110010011110011111001221221222221111112221121211121212221121212221122112211212111221212221111111111111111111111", "positions_angstrom": [[5.355, 4.941, 9.931], [6.033, 1.217, 6.399], [3.886, 8.082, 8.714], [3.728, 6.49, 11.994], [8.747, 3.208, 14.454], [6.262, 9.693, 12.624], [10.141, 10.215, 10.124], [4.597, 3.692, 10.563], [4.447, 2.524, 8.125], [1.002, 2.716, 5.362], [3.636, 2.271, 12.754], [7.69, 2.693, 11.935], [8.086, 0.843, 8.084], [1.394, 7.952, 9.843], [3.244, 1.565, 8.655], [6.092, 9.52, 7.931], [2.129, 6.146, 11.567], [9.304, 9.105, 8.133], [6.905, 5.936, 6.127], [1.547, 9.244, 5.966], [5.449, 5.414, 8.378], [9.769, 4.477, 8.594], [0.288, 3.91, 7.494], [2.596, 6.413, 6.088], [7.677, 10.216, 10.391], [10.462, 9.365, 5.686], [1.285, 9.809, 12.132], [6.982, 0.121, 7.101], [4.169, 5.583, 13.267], [4.722, 6.214, 10.728], [2.14, 1.703, 5.976], [8.861, 4.743, 12.081], [5.638, 5.788, 14.089], [4.805, 9.402, 8.902], [7.857, 9.764, 6.032], [9.098, 3.417, 9.631], [3.96, 8.039, 12.417], [8.753, 5.523, 7.904], [1.642, 5.239, 5.49], [4.171, 2.279, 11.294], [5.622, 3.816, 6.226], [9.032, 7.354, 6.07], [8.516, 5.862, 6.34], [7.985, 3.777, 13.235], [4.952, 2.414, 6.574], [0.473, 9.127, 11.028], [9.152, 8.893, 6.498], [4.192, 6.049, 6.069], [2.104, 0.169, 5.424], [2.278, 7.878, 5.384], [9.487, 4.816, 5.479], [2.943, 1.836, 10.212], [4.766, 9.15, 14.735], [5.515, 5.344, 6.742], [2.284, 7.912, 8.466], [5.306, 9.275, 10.394], [2.138, 6.531, 7.644], [2.01, 1.713, 7.613], [8.782, 10.274, 9.171], [5.233, 8.567, 13.376], [0.823, 6.558, 10.688], [8.133, 3.856, 10.881], [3.814, 0.082, 8.492], [1.738, 9.137, 7.569], [0.168, 5.455, 9.723], [5.494, 5.797, 15.637], [6.941, 4.742, 10.271], [5.494, 1.289, 11.026], [6.219, 10.368, 11.152], [0.465, 4.179, 5.904], [3.65, 2.209, 5.627], [6.214, 7.219, 13.45], [7.288, 10.129, 25.572], [2.04, 3.118, 25.589], [7.337, 8.605, 21.349], [2.04, 10.122, 25.577], [4.484, 6.615, 25.638], [2.16, 10.451, 18.328], [5.913, 3.118, 24.098], [9.728, 3.122, 25.635], [7.288, 3.125, 25.565], [0.668, 10.123, 24.105], [9.729, 6.625, 25.629], [1.822, 4.791, 16.604], [0.898, 10.132, 22.061], [8.913, 4.854, 20.11], [1.291, 4.476, 19.813], [4.833, 3.02, 20.139], [7.379, 4.745, 21.401], [2.04, 6.625, 25.588], [4.484, 3.112, 25.633], [0.67, 3.124, 24.114], [2.148, 4.956, 21.534], [6.069, 3.089, 21.994], [10.053, 4.872, 23.82], [5.428, 10.491, 18.918], [2.076, 8.37, 23.626], [3.812, 1.173, 19.735], [6.183, 10.198, 21.984], [9.069, 1.292, 19.999], [7.324, 8.372, 23.621], [10.099, 10.098, 20.53], [10.051, 8.374, 23.814], [1.05, 9.566, 17.021], [2.079, 4.875, 23.633], [8.582, 8.373, 25.203], [3.332, 1.365, 25.211], [7.518, 1.362, 21.518], [8.954, 8.525, 20.067], [7.326, 4.88, 23.616], [1.803, 3.477, 18.018], [4.483, 10.115, 25.636], [0.905, 6.599, 22.013], [9.729, 10.123, 25.628], [8.579, 1.373, 25.2], [7.323, 1.373, 23.614], [3.291, 6.58, 21.113], [3.393, 9.916, 21.617], [10.052, 1.376, 23.816], [4.796, 1.366, 23.814], [6.36, 1.641, 19.821], [6.701, 6.678, 21.816], [4.802, 4.869, 23.823], [3.332, 8.365, 25.211], [0.824, 3.144, 21.978], [2.268, 8.293, 21.503], [8.58, 4.872, 25.203], [2.482, 1.182, 21.462], [5.914, 10.118, 24.103], [1.164, 1.125, 19.895], [2.244, 1.67, 17.187], [3.873, 9.489, 18.027], [2.076, 1.377, 23.626], [4.8, 8.366, 23.82], [8.673, 10.171, 21.945], [7.29, 6.624, 25.582], [6.302, 8.864, 19.613], [0.67, 6.623, 24.111], [5.919, 6.619, 24.108], [3.335, 4.866, 25.216], [10.064, 3.192, 20.305], [6.396, 0.39, 17.285], [3.358, 3.16, 21.507], [3.776, 3.782, 18.618], [2.89, 7.458, 16.365], [3.971, 3.441, 15.643], [0.084, 5.262, 14.86], [6.76, 8.218, 16.775], [7.533, 3.539, 17.804], [10.281, 7.62, 11.426], [10.455, 6.71, 18.868], [1.36, 8.926, 19.801], [10.292, 3.111, 18.239], [6.604, 4.591, 13.499], [0.763, 2.054, 11.961], [4.801, 6.599, 19.024], [6.149, 4.548, 19.857], [6.199, 1.073, 14.78], [2.336, 0.116, 14.759], [8.592, 3.057, 21.791], [7.549, 7.317, 10.992], [9.367, 0.791, 17.14]]}, "structure_after_r2SCAN": {"cell_angstrom": [10.5, 10.5, 31.0], "elements": "Si O O Si O O O O O O O O O O Si O O O O Si O Si O Si O O O Si O O Si O Si Si O O O O O Si O O Si Si Si Si Si O O O O O O Si Si O O O Si Si Si Si O O O O O O Si Si O O O O Hf O O Hf Hf O O Hf O O O O O Hf Hf O O Hf Hf O O Hf O O O O O Hf O O O Hf Hf Hf O O Hf O O O Hf O O O O O O O O Hf O Hf Hf Hf Hf O O O O O O O O Hf Hf Hf Hf O O O Rb Rb Rb Rb Rb O Rb O O O Rb Rb O Rb Rb O Rb Rb", "tags": "100111110011010010000000101011011001100100010100000110010011110011111001221221222221111112221121211121212221121212221122112211212111221212221111111111111111111111", "positions_angstrom": [[5.433, 5.01, 9.958], [6.033, 1.217, 6.399], [3.886, 8.082, 8.714], [3.699, 6.473, 12.026], [8.461, 3.076, 14.375], [6.18, 9.624, 12.67], [10.103, 10.195, 10.137], [4.803, 3.656, 10.497], [4.447, 2.524, 8.125], [1.002, 2.716, 5.362], [3.687, 2.438, 12.724], [7.499, 2.799, 11.806], [8.086, 0.843, 8.084], [1.397, 7.934, 9.821], [3.244, 1.565, 8.655], [6.092, 9.52, 7.931], [2.127, 6.118, 11.529], [9.304, 9.105, 8.133], [6.905, 5.936, 6.127], [1.547, 9.244, 5.966], [5.449, 5.414, 8.378], [9.769, 4.477, 8.594], [0.288, 3.91, 7.494], [2.596, 6.413, 6.088], [7.633, 10.186, 10.411], [10.462, 9.365, 5.686], [1.322, 9.866, 12.134], [6.982, 0.121, 7.101], [4.133, 5.533, 13.266], [4.696, 6.209, 10.752], [2.14, 1.703, 5.976], [8.962, 4.63, 12.05], [5.558, 5.71, 14.14], [4.805, 9.402, 8.902], [7.857, 9.764, 6.032], [9.058, 3.404, 9.565], [3.908, 8.014, 12.461], [8.753, 5.523, 7.904], [1.642, 5.239, 5.49], [4.209, 2.32, 11.265], [5.622, 3.816, 6.226], [9.032, 7.354, 6.07], [8.516, 5.862, 6.34], [7.904, 3.792, 13.14], [4.952, 2.414, 6.574], [0.456, 9.169, 11.087], [9.152, 8.893, 6.498], [4.192, 6.049, 6.069], [2.104, 0.169, 5.424], [2.278, 7.878, 5.384], [9.487, 4.816, 5.479], [2.964, 1.909, 10.193], [4.53, 9.375, 14.73], [5.515, 5.344, 6.742], [2.284, 7.912, 8.466], [5.293, 9.221, 10.387], [2.138, 6.531, 7.644], [2.01, 1.713, 7.613], [8.75, 10.25, 9.204], [5.061, 8.615, 13.512], [0.818, 6.566, 10.688], [8.131, 3.912, 10.816], [3.814, 0.082, 8.492], [1.738, 9.137, 7.569], [0.147, 5.469, 9.708], [5.518, 5.332, 15.635], [7.047, 4.964, 10.241], [5.432, 1.206, 11.034], [6.169, 10.298, 11.205], [0.465, 4.179, 5.904], [3.65, 2.209, 5.627], [5.989, 7.278, 13.802], [6.069, 10.887, 25.601], [0.821, 3.876, 25.618], [6.138, 9.376, 21.424], [0.821, 10.88, 25.606], [3.264, 7.373, 25.667], [0.912, 11.102, 18.447], [4.693, 3.876, 24.127], [8.508, 3.88, 25.664], [6.068, 3.883, 25.594], [-0.552, 10.881, 24.134], [8.51, 7.383, 25.658], [0.694, 5.354, 16.549], [-0.307, 10.91, 22.077], [7.73, 5.592, 20.107], [0.148, 5.191, 19.816], [3.636, 3.75, 20.206], [6.2, 5.49, 21.437], [0.821, 7.383, 25.617], [3.264, 3.87, 25.662], [-0.55, 3.882, 24.143], [0.946, 5.708, 21.579], [4.878, 3.832, 22.013], [8.834, 5.63, 23.849], [4.134, 11.245, 18.919], [0.857, 9.128, 23.655], [2.554, 1.923, 19.707], [4.978, 10.946, 22.02], [7.829, 2.055, 19.962], [6.105, 9.13, 23.65], [8.864, 10.888, 20.558], [8.832, 9.132, 23.843], [-0.1, 10.196, 17.053], [0.86, 5.633, 23.662], [7.363, 9.131, 25.232], [2.113, 2.123, 25.24], [6.296, 2.119, 21.566], [7.714, 9.321, 20.033], [6.107, 5.638, 23.645], [0.699, 4.141, 18.047], [3.264, 10.873, 25.665], [-0.305, 7.349, 22.011], [8.51, 10.881, 25.657], [7.36, 2.131, 25.228], [6.104, 2.131, 23.643], [2.087, 7.34, 21.128], [2.175, 10.684, 21.59], [8.832, 2.134, 23.844], [3.577, 2.124, 23.843], [5.105, 2.326, 19.876], [5.532, 7.437, 21.765], [3.582, 5.627, 23.852], [2.113, 9.123, 25.24], [-0.379, 3.908, 21.983], [1.064, 9.045, 21.565], [7.36, 5.63, 25.232], [1.237, 1.942, 21.531], [4.694, 10.876, 24.132], [-0.074, 1.893, 19.926], [1.031, 2.304, 17.224], [2.611, 10.155, 18.079], [0.857, 2.135, 23.655], [3.581, 9.124, 23.849], [7.483, 10.938, 21.973], [6.07, 7.382, 25.611], [5.084, 9.687, 19.666], [-0.549, 7.381, 24.14], [4.699, 7.377, 24.137], [2.116, 5.624, 25.245], [8.877, 3.928, 20.318], [4.986, 1.228, 17.233], [2.156, 3.911, 21.534], [2.652, 4.523, 18.612], [1.476, 7.862, 16.721], [3.246, 3.846, 16.078], [-1.922, 5.444, 16.157], [6.745, 9.182, 17.609], [6.262, 3.811, 18.029], [10.305, 7.643, 11.437], [9.318, 7.441, 19.109], [0.119, 9.679, 19.852], [9.138, 3.914, 18.201], [6.706, 4.87, 13.3], [0.857, 2.28, 12.73], [3.759, 7.395, 19.133], [4.974, 5.249, 19.894], [5.659, 1.446, 14.669], [2.372, 0.384, 15.414], [7.414, 3.798, 21.792], [7.643, 7.281, 11.686], [8.66, 1.702, 16.805]]}, "run_times": ["melt and quench of 2 cells with the learned potential PET-MAD, 64 runs (162 atoms): 3,650 to 7,437 s each on 4 vCPUs (AMD EPYC).", "r²SCAN relaxation, 106 runs (162 atoms): 187 to 972 s each on 16 vCPUs (AMD EPYC, Intel Xeon).", "HSE06 single point, 4 runs (162 atoms): 448 to 1,031 s each on 16 vCPUs (AMD EPYC, Intel Xeon).", "r²SCAN relaxation (162 atoms): 435 s on 16 vCPUs (AMD EPYC)."]}